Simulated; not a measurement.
{"formula": "SrBi3Fe3TiO12", "space_group": "R3", "property": "band gap", "method": {"name": "HSE06, without phonons or spin–orbit coupling, but for the values that name the coupling", "program": "dft", "known_error": "In our tests on 44 magnetic insulators of 3d metals, HSE06 missed the measured gap, mostly an edge of absorption, by 0.7 eV on average, and was usually too wide."}, "notes": ["Excitations within a partly filled d shell can absorb light far below this gap.", "That is with the moments along c, and is only an estimate, since a magnet's band edges may be other states in the two methods.", "The remaining notes are on the crystal's structure and ground state.", "r²SCAN+U can choose the wrong magnetic order, or give one to a crystal that really has none."], "structure": {"cell": {"a": 5.583, "c": 27.643}, "sites": [["Sr", "3a", 0, 0, -0.0003], ["Bi", "3a", 0, 0, 0.2378], ["Bi", "3a", 0, 0, 0.4873], ["Bi", "3a", 0, 0, 0.7373], ["Fe", "3a", 0, 0, 0.1281], ["Fe", "3a", 0, 0, 0.3762], ["Fe", "3a", 0, 0, 0.8796], ["Ti", "3a", 0, 0, 0.6237], ["O", "9b", 0, 0.5632, 0.2592], ["O", "9b", 0.1088, 0.3507, 0.8448], ["O", "9b", 0.1145, 0.7676, 0.0932], ["O", "9b", 0.1272, 0.3556, 0.3441]], "relaxed_in": "r²SCAN+U (U = 2.5 eV on Fe and 1.4 eV on Ti)", "starting_structure": "a calculated one from the Materials Project"}, "values": {"band_gap_eV": 3.51, "gap_type": null, "least_direct_gap_eV": null, "band_gap_with_spin_orbit_eV": 3.45, "sizes_of_the_largest_moments_within_atomic_spheres_μB": {"Fe": 4.0, "O": 0.12}}, "ground_state": {"method": "r²SCAN+U", "program": "dft", "energy_above_hull_meV_per_atom": 17, "band_gap_eV": 2.63, "band_gap_with_spin_orbit_eV": 2.57, "magnetic_order": "antiferromagnetic"}, "notes_on_the_results": {"notes": ["Whether the gap is direct is left open, since the calculated cell, of 40 atoms, is nearly 4 copies of a smaller one, whose bands it folds together.", "The gap with spin–orbit coupling is HSE06's, less the 0.06 eV that the coupling takes from the gap in r²SCAN+U on this structure."]}, "run_times": {"this_property": ["HSE06 single point with band energies (40 atoms, 16 k-points, bands at 4 k-points, spin-polarised): 2.5 min on 32 vCPUs (AMD EPYC)."]}}